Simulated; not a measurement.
{"formula": "SrNi2Si3", "space_group": "Cmcm", "property": "orbital make-up of the electronic states", "method": {"name": "r²SCAN, with Löwdin's projections of the states", "program": "our DFT code", "known_error": "In our tests on 61 crystals, our DFT code and VASP agreed within 0.05 eV on a centre and 1 point on a share nine times in ten, but another choice of orbitals often changes a share by 10 to 60% of itself, and typically moves a centre by 0.1 eV, or by 0.3 for an early metal's d and 0.7 for a metal's p."}, "notes": ["Our DFT code projects the states on free atoms' orbitals, made orthogonal by Löwdin's method, and our own script averages over energy, so counts and shares are approximate.", "A shell's centre is the mean energy of the middle 80% of its filled states, over all its element's atoms, and its marks are the means around their 10% and 90% points. Its count includes its share of the bonds, so a formally empty shell has one too.", "Energies are from the Fermi level, and states are counted down to −12 eV, or −17 for Si 3p. A shell may have gaps between its marks, so its centre is a mean and needn't be a level. Weight in a distant band can pull a mark far out, and the centre too.", "Densities of states are of both spins, and are converged to about 5%, except beside narrow peaks and in dips. Those at the Fermi level are averaged over about 0.1 eV, so beside a steep edge they take in its tail.", "The rest of the states lies in shells that aren't named, such as most elements' outer s, or in no orbital, as between the atoms. Most metals' empty p shells aren't projected on, so their neighbours' counts and shares take in part of that weight.", "The empty d shell of Sr is projected on for the shares, and not for the counts.", "The d shell of Sr is wide enough to take in part of the neighbours' states, so its weight at the Fermi level can be too high."], "structure": {"cell": {"a": 9.947, "b": 7.438, "c": 4.949}, "sites": [["Sr", "4c", 0, 0.1496, 0.25], ["Ni", "8e", 0.3094, 0, 0], ["Si", "4c", 0, 0.5829, 0.25], ["Si", "8g", 0.1978, 0.7791, 0.25]], "relaxed_in": "r²SCAN", "starting_structure": "a calculated one from the Alexandria database"}, "values": {"filled_shells": {"Ni 3d": {"electrons_per_atom": 8.9, "centre_eV": -2.96, "lower_mark_eV": -4.9, "upper_mark_eV": -1.4}, "Si 3p": {"electrons_per_atom": 3.2, "centre_eV": -4.49, "lower_mark_eV": -8.8, "upper_mark_eV": -1.1}}, "states_at_the_fermi_level_per_eV_per_atom": 0.2, "mean_states_per_eV_per_atom_in_ranges_from_the_fermi_level": {"−1.5 to 0 eV": 0.38, "−0.3 to 0 eV": 0.33, "0 to 0.3 eV": 0.18, "0 to 1.5 eV": 0.41}, "shares_at_the_fermi_level_percent": {"Si 3p": 41, "Ni 3d": 32, "Sr 4d": 13, "the rest": 13}, "states_at_the_fermi_level_per_eV_per_atom_of_its_element": {"Sr 4d": 0.16, "Ni 3d": 0.19, "Si 3p": 0.16}}, "ground_state": {"method": "r²SCAN", "program": "our DFT code", "energy_above_hull_meV_per_atom": 47, "magnetic_order": "none"}, "notes_on_the_results": {"notes": ["Within 1.5 eV of the Fermi level the density of states, per eV and atom and averaged over about 0.1 eV, is highest (0.61) at +0.80 eV. Within 1.5 eV of the Fermi level it is lowest (0.15) at +0.10 eV."]}, "run_times": {"this_property": ["Our DFT code, r²SCAN single point with density of states, 2 runs (12 atoms, 252 k-points, 1,573-point k-mesh for the density of states): 21 to 24 s each on 16 vCPUs (AMD EPYC).", "Of these, the runs added for the analysis of the shells (methods run: r²SCAN) used 6.4 vCPU-minutes.", "Of these, the runs added for the analysis of the Fermi level (methods run: r²SCAN) used 5.6 vCPU-minutes.", "A calculation may also rest on runs that weren't added for it."]}}